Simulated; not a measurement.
{"formula": "CsKTcO4", "space_group": "P2_1/m", "property": "band gap", "method": {"name": "HSE06, without phonons or spin–orbit coupling", "program": "dft", "known_error": "In our one test on a magnet of a 4d or 5d metal HSE06's gap was about 2 eV wider than the measured one, and in 44 magnetic insulators of 3d metals it missed by 0.7 eV on average."}, "notes": ["The least direct gap is taken within one spin.", "An atomic sphere holds only a third to three quarters of a 4d or 5d ion's spin.", "Coordinates of k are in the reciprocal axes of the conventional cell.", "The remaining notes are on the crystal's structure and ground state.", "r²SCAN can choose the wrong magnetic order, or give one to a crystal that really has none."], "caution": "Some of these results are doubtful; see the notes after them.", "structure": {"cell": {"a": 6.565, "b": 6.397, "c": 7.874, "beta": 108.42}, "sites": [["Cs", "2e", 0.2007, 0.25, 0.4367], ["K", "2e", 0.2989, 0.25, 0.9573], ["Tc", "2e", 0.7501, 0.25, 0.8227], ["O", "2e", 0.9235, 0.25, 0.0452], ["O", "2e", 0.9207, 0.25, 0.6872], ["O", "4f", 0.4273, 0.5337, 0.221]], "relaxed_in": "r²SCAN", "starting_structure": "a calculated one from the Alexandria database"}, "values": {"band_gap_eV": 1.64, "gap_type": "indirect", "valence_top_at": "zone-boundary point k = (0, 0, 0.5)", "conduction_bottom_at": "Γ", "least_direct_gap_eV": 1.67, "least_direct_gap_at": "Γ", "sizes_of_the_largest_moments_within_atomic_spheres_μB": {"Tc": 0.42}}, "ground_state": {"method": "r²SCAN", "program": "dft", "energy_above_hull_meV_per_atom": 32, "band_gap_eV": 0.24, "magnetic_order": "ferromagnetic", "kind_of_order_is_decided_in_this_method": false}, "notes_on_the_results": {"notes": ["Both edges belong to the majority spin.", "HSE06 can hold up moments and open a false gap in a compound of a 4d or 5d metal that is really a metal, as many ruthenates and molybdates are.", "The remaining notes are on the crystal's structure and ground state.", "The magnetic order is undecided, since the lowest states are too close to rank with confidence."]}, "run_times": {"this_property": ["HSE06 single point with band energies, 3 runs (14 atoms, 24 k-points, spin-polarised): from 15 s (bands at 4 k-points) to 38 s (bands at 5 k-points) on 16 vCPUs, summing to 84 s."]}}